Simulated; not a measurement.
{"formula": "Sr2LaMn2O7", "space_group": "I4mm", "property": "Bader charges", "method": {"name": "r²SCAN+U (U = 1.7 eV on Mn), with Bader's analysis of the density", "program": "our DFT code", "known_error": "In our tests on over 100 crystals, our DFT code's and VASP's mean charges of an element differed by 0.01 e in the median, and by about 0.3 e at most, in perchlorates, where our DFT code's match a calculation with all the electrons."}, "notes": ["Sites are numbered by element in the order of the structure's list, and are given only where an element's atoms differ by 0.05 e or more.", "A Bader charge is not an oxidation state: in a salt it's usually smaller, and in an alloy it also counts how the atoms share the space.", "Our own script averages the atoms' charges, and gives any maximum of the density on a bond between two like atoms of a non-metal or metalloid to those atoms.", "Electrons between the atoms, as in an electride, count as an atom's unless the density has a maximum there.", "The remaining notes are on the crystal's structure and ground state.", "r²SCAN+U can choose the wrong magnetic order, or give one to a crystal that really has none."], "caution": "The crystal's structure or ground state is in some doubt; see the notes after the results.", "structure": {"cell": {"a": 3.877, "c": 20.011}, "sites": [["Sr", "2a", 0, 0, 0], ["Sr", "2a", 0, 0, 0.1762], ["La", "2a", 0, 0, 0.3636], ["Mn", "2a", 0, 0, 0.5828], ["Mn", "2a", 0, 0, 0.7755], ["O", "2a", 0, 0, 0.4811], ["O", "2a", 0, 0, 0.6811], ["O", "2a", 0, 0, 0.8759], ["O", "4b", 0, 0.5, 0.0835], ["O", "4b", 0, 0.5, 0.2813]], "relaxed_in": "r²SCAN+U (U = 1.7 eV on Mn)", "starting_structure": "a calculated one from the Materials Project"}, "values": {"mean_charges_e": {"Sr": 1.61, "La": 2.11, "Mn": 1.89, "O": -1.3}, "charges_of_unlike_sites_e": {"O1": -1.36, "O2": -1.27, "O3": -1.36, "O4": -1.28, "O5": -1.27}, "mean_basin_volumes_Å3": {"Sr": 15.5, "La": 18.2, "Mn": 6.9, "O": 12.5}}, "ground_state": {"method": "r²SCAN+U", "program": "our DFT code", "energy_above_hull_meV_per_atom": 21, "magnetic_order": "ferromagnetic", "kind_of_order_is_decided_in_this_method": false}, "notes_on_the_results": {"notes": ["The remaining notes are on the crystal's structure and ground state.", "The crystal's relaxation began in space group Cm with 24 atoms in the primitive cell, and ended within 0.03 Å of the higher symmetry of space group I4mm.", "The crystal lies 21 meV per atom above another structure of this formula, one from the Materials Project in space group I4/mmm.", "The magnetic order is undecided, since the lowest states are too close to rank with confidence.", "The crystal comes out as a metal with its U, which suits insulators: a U favours moments, and an order of charges or orbitals that would open a gap can be missed."]}, "run_times": {"this_property": ["Our DFT code, r²SCAN+U single point with Bader charges (24 atoms, 400 k-points, spin-polarised): 4.2 min on 16 vCPUs (Intel Xeon)."]}}